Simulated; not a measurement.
{"material": "amorphous Si₀.₆Er₀.₄O₁.₈ on monolayer MoS₂", "family": "amorphous insulators on monolayer channels", "design": {"channel": "MoS2", "host": "Si", "guest": "Er", "share": 0.4, "nitrogen": 0}, "what": "one periodic stack of amorphous Si₀.₆Er₀.₄O₁.₈ and monolayer MoS₂, with two interfaces", "formula": "Er18Mo12H8O85S24Si27", "method": "A stack is periodic, with one perfect trigonal prismatic sheet of 12 formula units between the two faces of a film of the insulator. The film was melted and quenched alone by the learned potential PET-MAD, with every mass set to 25 u, and four hydrogens on each face, which extra anions balance (two H₂O in an oxide). Restraints kept it within 21 Å, the anions apart, and each hydrogen on an anion near its face. That potential, with D3's dispersion, laid the sheet on the film and set the stack's height. Then r²SCAN+rVV10 relaxed its atoms for up to about eight steps at Γ, and r²SCAN at one other k-point lined up the sheet and the film's middle by the potentials at their atoms. The insulator's edges are medians over 6 cells of the glass alone, which PET-MAD quenched and r²SCAN relaxed. They are from PBE0 with 1/ε∞ of exact exchange, in one snapshot of PET-MAD's zero-point and 300 K vibrations. The sheet is cut from the 2H crystal, as r²SCAN+rVV10 relaxes that. Its edges are the free sheet's in HSE06, each moved as spin–orbit coupling moves r²SCAN's. The code is our DFT code, but for the crystal, the spin–orbit shifts and the glass's ε∞, which are VASP's.", "check_against_measurements": {"summary": "This method failed its check, against 20 barriers for holes by photoemission on MoS₂ and WS₂ of one or more layers. A change of insulator was 1.31 eV off (root mean square), where 0.5 was allowed and predicting no change gives 1.28. The values were 1.0 eV off, and the worst, one each of TiO₂ and ZnO, 2.5 eV. Three changes of channel on silica were 0.95 eV off, against 0.57. Six conduction edges by internal photoemission were from 0.4 eV too low to 1.4 eV too high. These figures are from before hydrogen was tethered to the anions in the melt. The channel's gap, which the barrier for electrons subtracts, is unchecked, as are the density, the permittivity and the bonds.", "properties": {}}, "known_limit": "Where our DFT code holds a lanthanide's 4f shell in the core, it uses pslibrary's PAW files with an added f projector. That projector was set by agreement with VASP, so a repeat in VASP isn't wholly independent.", "caveats": ["The barriers rest on the dipoles of the film's faces, which the potential and the assumed amount of hydrogen set, and the standard errors leave that out. The potential feels no long-range field, and nothing keeps a film unpolarised. So a stack's barriers are for the film's middle, between faces whose own can differ by 2 eV. An insulator that is grown on a sheet may meet it quite differently, and its screening of the sheet's gap isn't included.", "A stack has a gap if r²SCAN gives it over 0.3 eV at its one k-point. The others are averaged in, and the mean is unsound if they are the majority.", "The learned potential treated Er as Y. DFT has Er with its 4f shell in the core, so the edges leave out any 4f levels.", "By our own rule, a cell is partly crystallised if its cations' strongest Bragg peak is over half a perfect crystal's. Glassy ones have 0.15 to 0.4 of it, and some lie between.", "The hybrid's gaps of these glasses can miss those of real films by about 2 eV either way. Silica's is 9.9 eV against a measured 8.9 (Afanas'ev and Stesmans, 2000).", "The quick quench leaves defects in some films, such as molecules of water, or silicon with under four anions."], "against_photoemission": "This very pair wasn't compared. In the check's SiO₂ on monolayer MoS₂, the insulator's conduction edge over the channel's valence edge is 1.41 eV above one group's measured value. In the check's SiO₂ on multilayer MoS₂, the insulator's conduction edge over the channel's valence edge is 0.97 eV above one group's measured value. This design may miss by another amount.", "this_stack": {"electron_barrier_ev": 2.769, "hole_barrier_ev": 2.62, "r2scan_gap_at_one_k_point_ev": 2.108}, "mean_of_all_stacks": {"electron_barrier_ev": 2.785, "hole_barrier_ev": 2.605, "percent_with_a_gap": 100.0}, "partly_crystallised": false, "strongest_bragg_peak_of_the_cations": 0.172, "closest_pair_across_without_hydrogen": {"atoms": "S–O", "angstrom": 2.89}, "hydrogens_on_no_anion": 0, "oxygens_with_two_or_more_hydrogens": 1, "silicons_with_under_four_anions": 0, "quench_ps": 15.0, "structure_from_learned_potential": {"lattice_angstrom": [[11.0, 0.0, 0.0], [-5.5, 9.526, 0.0], [0.0, 0.0, 25.724]], "sites_fractional": [["Mo", 0.1591, 0.6308, 0.0513], ["S", 0.8252, 0.2969, 0.9913], ["S", 0.8276, 0.299, 0.1117], ["Mo", 0.3257, 0.9633, 0.0518], ["S", 0.9923, 0.6303, 0.9906], ["S", 0.9927, 0.6313, 0.1117], ["Mo", 0.1574, 0.1299, 0.0508], ["S", 0.8238, 0.797, 0.9914], ["S", 0.8268, 0.7983, 0.1123], ["Mo", 0.3255, 0.4634, 0.0518], ["S", 0.9904, 0.1295, 0.9908], ["S", 0.9926, 0.1311, 0.1119], ["Mo", 0.4938, 0.7974, 0.0523], ["S", 0.1601, 0.4644, 0.9909], ["S", 0.1586, 0.4643, 0.1119], ["Mo", 0.4922, 0.297, 0.0519], ["S", 0.159, 0.9632, 0.9908], ["S", 0.1567, 0.9625, 0.1108], ["Mo", 0.6598, 0.6303, 0.0526], ["S", 0.3261, 0.2976, 0.991], ["S", 0.323, 0.2954, 0.1112], ["Mo", 0.8253, 0.9642, 0.052], ["S", 0.4939, 0.6299, 0.9927], ["S", 0.4919, 0.6296, 0.1129], ["Mo", 0.6595, 0.1307, 0.0522], ["S", 0.3277, 0.7976, 0.9918], ["S", 0.3261, 0.7966, 0.1118], ["Mo", 0.8266, 0.4644, 0.0514], ["S", 0.4928, 0.1305, 0.9916], ["S", 0.4917, 0.1305, 0.1125], ["Mo", 0.991, 0.7959, 0.051], ["S", 0.6592, 0.4645, 0.9915], ["S", 0.6604, 0.4633, 0.1123], ["Mo", 0.9924, 0.2971, 0.0512], ["S", 0.6592, 0.9641, 0.9917], ["S", 0.66, 0.9649, 0.1129], ["O", 0.437, 0.6358, 0.8007], ["Er", 0.6098, 0.686, 0.3348], ["Er", 0.2493, 0.1874, 0.6033], ["Si", 0.9762, 0.9325, 0.3114], ["O", 0.3828, 0.5575, 0.3472], ["Si", 0.8208, 0.5391, 0.3496], ["O", 0.4177, 0.6957, 0.7067], ["O", 0.4187, 0.1829, 0.5538], ["O", 0.0245, 0.8849, 0.2582], ["O", 0.7005, 0.0564, 0.6879], ["Si", 0.2605, 0.4229, 0.378], ["O", 0.235, 0.694, 0.7757], ["O", 0.9043, 0.3151, 0.4903], ["O", 0.4065, 0.4812, 0.4996], ["O", 0.9559, 0.1364, 0.586], ["O", 0.0918, 0.1012, 0.3171], ["O", 0.6893, 0.8463, 0.6316], ["O", 0.6258, 0.1926, 0.506], ["Si", 0.796, 0.8187, 0.7908], ["O", 0.8153, 0.8883, 0.312], ["O", 0.5712, 0.0793, 0.599], ["O", 0.5835, 0.5825, 0.869], ["Si", 0.0745, 0.7685, 0.3862], ["O", 0.7776, 0.4088, 0.3917], ["Si", 0.187, 0.9508, 0.241], ["O", 0.6508, 0.727, 0.5203], ["Er", 0.7975, 0.7355, 0.4538], ["O", 0.3165, 0.3211, 0.3999], ["O", 0.2023, 0.3002, 0.2483], ["Er", 0.6049, 0.299, 0.2584], ["O", 0.1955, 0.9548, 0.7555], ["Si", 0.4986, 0.093, 0.5465], ["Er", 0.081, 0.7818, 0.8102], ["O", 0.9278, 0.8692, 0.6732], ["O", 0.9206, 0.1764, 0.2742], ["O", 0.9905, 0.7153, 0.4404], ["Er", 0.0741, 0.0675, 0.7322], ["O", 0.1636, 0.6488, 0.5193], ["O", 0.9741, 0.5925, 0.7621], ["O", 0.84, 0.6031, 0.8674], ["O", 0.4159, 0.9957, 0.6898], ["Si", 0.0063, 0.8301, 0.624], ["O", 0.7579, 0.5532, 0.5056], ["O", 0.7412, 0.6533, 0.7862], ["O", 0.217, 0.069, 0.4457], ["O", 0.7538, 0.8662, 0.7358], ["Er", 0.2875, 0.4447, 0.7049], ["O", 0.0408, 0.1815, 0.4461], ["O", 0.3873, 0.9354, 0.5233], ["Er", 0.7059, 0.2349, 0.6596], ["O", 0.5037, 0.2187, 0.4087], ["O", 0.8614, 0.7326, 0.5875], ["Er", 0.1418, 0.3663, 0.4955], ["O", 0.5534, 0.6229, 0.2469], ["Er", 0.7127, 0.058, 0.7684], ["O", 0.4899, 0.9115, 0.2494], ["O", 0.7097, 0.2525, 0.7538], ["Er", 0.8143, 0.9344, 0.5561], ["O", 0.2658, 0.7066, 0.298], ["O", 0.6649, 0.4634, 0.6066], ["O", 0.1345, 0.5206, 0.6967], ["O", 0.9424, 0.1439, 0.7808], ["O", 0.0392, 0.8868, 0.3617], ["Si", 0.0234, 0.2746, 0.6199], ["O", 0.0717, 0.4248, 0.7916], ["Si", 0.7535, 0.1687, 0.4813], ["O", 0.4692, 0.3689, 0.2125], ["O", 0.7013, 0.1854, 0.2261], ["Si", 0.3317, 0.8508, 0.2628], ["Si", 0.0924, 0.0849, 0.4735], ["Si", 0.5896, 0.476, 0.6596], ["O", 0.6167, 0.3791, 0.702], ["O", 0.6967, 0.8394, 0.8332], ["O", 0.9606, 0.9019, 0.7992], ["Si", 0.5976, 0.3035, 0.7607], ["Er", 0.3738, 0.7328, 0.3908], ["Si", 0.3271, 0.2624, 0.2426], ["O", 0.1966, 0.2022, 0.5197], ["O", 0.2222, 0.8363, 0.2145], ["O", 0.2068, 0.2899, 0.7693], ["Er", 0.5039, 0.8842, 0.6508], ["O", 0.5721, 0.6762, 0.4269], ["Si", 0.3346, 0.0556, 0.7217], ["Si", 0.0777, 0.2838, 0.8035], ["O", 0.6209, 0.3951, 0.8127], ["Si", 0.0765, 0.2353, 0.2926], ["O", 0.088, 0.2658, 0.8656], ["O", 0.3469, 0.7386, 0.5913], ["Si", 0.755, 0.8017, 0.6775], ["O", 0.922, 0.334, 0.6379], ["O", 0.7528, 0.4877, 0.2937], ["O", 0.2161, 0.5006, 0.4234], ["O", 0.501, 0.8981, 0.7821], ["O", 0.0766, 0.7448, 0.6436], ["O", 0.5607, 0.8523, 0.3469], ["Si", 0.3281, 0.7672, 0.5307], ["Si", 0.7924, 0.5689, 0.5678], ["Si", 0.0908, 0.5516, 0.7533], ["O", 0.148, 0.4039, 0.5853], ["O", 0.7362, 0.0283, 0.5045], ["Si", 0.5086, 0.6467, 0.4862], ["Si", 0.4003, 0.741, 0.7652], ["Er", 0.2925, 0.106, 0.365], ["O", 0.2047, 0.8028, 0.8756], ["O", 0.764, 0.6376, 0.3742], ["O", 0.7148, 0.1558, 0.419], ["Si", 0.6918, 0.5504, 0.836], ["O", 0.9114, 0.525, 0.5695], ["O", 0.2522, 0.1036, 0.215], ["Er", 0.6929, 0.033, 0.2929], ["Er", 0.1063, 0.5801, 0.6138], ["O", 0.4257, 0.4168, 0.6505], ["Er", 0.4087, 0.2826, 0.475], ["O", 0.9951, 0.6299, 0.3474], ["O", 0.4181, 0.7318, 0.4875], ["O", 0.6734, 0.6331, 0.6819], ["O", 0.1251, 0.3461, 0.3396], ["O", 0.2399, 0.8332, 0.3907], ["O", 0.096, 0.9722, 0.5936], ["O", 0.3932, 0.2462, 0.2974], ["O", 0.2875, 0.9632, 0.2927], ["O", 0.9558, 0.9358, 0.4907], ["Si", 0.5427, 0.7009, 0.8504], ["O", 0.4392, 0.1769, 0.7635], ["Er", 0.948, 0.5292, 0.4843], ["O", 0.1128, 0.2488, 0.6665], ["O", 0.4706, 0.7476, 0.8944], ["Si", 0.652, 0.2392, 0.3873], ["O", 0.6297, 0.1839, 0.3279], ["O", 0.2691, 0.1289, 0.6842], ["H", 0.5238, 0.527, 0.2316], ["H", 0.7996, 0.2308, 0.2173], ["H", 0.1646, 0.6575, 0.3026], ["H", 0.4882, 0.6485, 0.2326], ["H", 0.8421, 0.5829, 0.9038], ["H", 0.3965, 0.7673, 0.8846], ["H", 0.2204, 0.8572, 0.9066], ["H", 0.14, 0.3491, 0.8862]]}, "structure_after_r2scan": {"lattice_angstrom": [[11.0, 0.0, 0.0], [-5.5, 9.526, 0.0], [0.0, 0.0, 25.724]], "sites_fractional": [["Mo", 0.1539, 0.5878, 0.0563], ["S", 0.8194, 0.2531, 0.9959], ["S", 0.8232, 0.2551, 0.1171], ["Mo", 0.3207, 0.9208, 0.0571], ["S", 0.9862, 0.5866, 0.9955], ["S", 0.9877, 0.5876, 0.1173], ["Mo", 0.1535, 0.0877, 0.0556], ["S", 0.8189, 0.753, 0.9961], ["S", 0.8213, 0.7544, 0.1177], ["Mo", 0.3204, 0.4211, 0.0564], ["S", 0.9861, 0.0866, 0.9953], ["S", 0.988, 0.0882, 0.117], ["Mo", 0.4878, 0.7541, 0.057], ["S", 0.1545, 0.4216, 0.9953], ["S", 0.1534, 0.421, 0.117], ["Mo", 0.4871, 0.2539, 0.057], ["S", 0.1542, 0.9201, 0.9958], ["S", 0.152, 0.9212, 0.1164], ["Mo", 0.6539, 0.5866, 0.0577], ["S", 0.3216, 0.2549, 0.9955], ["S", 0.3188, 0.2543, 0.1159], ["Mo", 0.8204, 0.9209, 0.0568], ["S", 0.4886, 0.5869, 0.9971], ["S", 0.4863, 0.5869, 0.1179], ["Mo", 0.6541, 0.0877, 0.0575], ["S", 0.3218, 0.755, 0.9964], ["S", 0.3205, 0.7533, 0.1174], ["Mo", 0.821, 0.4207, 0.0566], ["S", 0.4876, 0.0873, 0.9966], ["S", 0.4865, 0.0873, 0.1183], ["Mo", 0.9865, 0.7532, 0.0563], ["S", 0.6536, 0.4208, 0.9964], ["S", 0.6551, 0.4195, 0.118], ["Mo", 0.9876, 0.2541, 0.056], ["S", 0.6539, 0.9217, 0.9966], ["S", 0.6544, 0.9208, 0.1182], ["O", 0.438, 0.6369, 0.8054], ["Er", 0.6213, 0.7141, 0.3378], ["Er", 0.25, 0.1978, 0.6026], ["Si", 0.9861, 0.9527, 0.3152], ["O", 0.397, 0.5802, 0.3472], ["Si", 0.8255, 0.5614, 0.3531], ["O", 0.4444, 0.7024, 0.7105], ["O", 0.4109, 0.1908, 0.5517], ["O", 0.0342, 0.9014, 0.2628], ["O", 0.6772, 0.0442, 0.6873], ["Si", 0.2707, 0.4458, 0.3764], ["O", 0.2478, 0.7029, 0.7731], ["O", 0.9085, 0.3344, 0.4885], ["O", 0.4106, 0.5017, 0.4991], ["O", 0.8806, 0.1547, 0.6014], ["O", 0.1001, 0.1224, 0.3199], ["O", 0.6862, 0.8445, 0.6325], ["O", 0.6343, 0.2062, 0.5133], ["Si", 0.8019, 0.8239, 0.7918], ["O", 0.8256, 0.9086, 0.3166], ["O", 0.5486, 0.0768, 0.6026], ["O", 0.5922, 0.5695, 0.8642], ["Si", 0.083, 0.7892, 0.3903], ["O", 0.7807, 0.4303, 0.3957], ["Si", 0.1965, 0.9663, 0.2454], ["O", 0.6554, 0.7514, 0.5208], ["Er", 0.804, 0.7619, 0.4552], ["O", 0.32, 0.3403, 0.4003], ["O", 0.2032, 0.3106, 0.2476], ["Er", 0.6083, 0.3215, 0.2626], ["O", 0.1914, 0.9613, 0.7553], ["Si", 0.4935, 0.1018, 0.5475], ["Er", 0.0529, 0.7756, 0.7977], ["O", 0.9184, 0.8568, 0.6754], ["O", 0.9226, 0.1909, 0.2771], ["O", 0.995, 0.739, 0.4439], ["Er", 0.0768, 0.0661, 0.7267], ["O", 0.161, 0.6617, 0.5146], ["O", 0.9914, 0.6048, 0.7431], ["O", 0.8159, 0.5276, 0.8632], ["O", 0.3669, 0.9253, 0.6924], ["Si", 0.9962, 0.85, 0.6188], ["O", 0.7571, 0.5716, 0.4997], ["O", 0.7874, 0.6686, 0.7908], ["O", 0.2213, 0.0941, 0.4481], ["O", 0.741, 0.8533, 0.7375], ["Er", 0.2898, 0.4556, 0.7013], ["O", 0.0448, 0.203, 0.4442], ["O", 0.3853, 0.9488, 0.5204], ["Er", 0.7276, 0.2284, 0.6511], ["O", 0.5046, 0.2414, 0.413], ["O", 0.8549, 0.7466, 0.5828], ["Er", 0.1423, 0.3888, 0.4907], ["O", 0.568, 0.6527, 0.2506], ["Er", 0.7137, 0.0638, 0.765], ["O", 0.5013, 0.9278, 0.2544], ["O", 0.7238, 0.2606, 0.7488], ["Er", 0.8204, 0.9569, 0.5601], ["O", 0.276, 0.7266, 0.3039], ["O", 0.6476, 0.4798, 0.5956], ["O", 0.1867, 0.5789, 0.6809], ["O", 0.9447, 0.1536, 0.7678], ["O", 0.0546, 0.9122, 0.3653], ["Si", 0.0157, 0.2982, 0.6191], ["O", 0.1045, 0.4348, 0.7612], ["Si", 0.7583, 0.1854, 0.4836], ["O", 0.4751, 0.3856, 0.2149], ["O", 0.7001, 0.2061, 0.2318], ["Si", 0.3433, 0.87, 0.268], ["Si", 0.0927, 0.1067, 0.4741], ["Si", 0.5859, 0.4717, 0.6533], ["O", 0.6265, 0.3683, 0.6867], ["O", 0.7031, 0.8307, 0.8368], ["O", 0.9663, 0.9248, 0.7949], ["Si", 0.6024, 0.2992, 0.7468], ["Er", 0.3808, 0.751, 0.3911], ["Si", 0.3319, 0.2782, 0.244], ["O", 0.1898, 0.2235, 0.5219], ["O", 0.2331, 0.8518, 0.2199], ["O", 0.2129, 0.2821, 0.7605], ["Er", 0.4929, 0.8712, 0.649], ["O", 0.5811, 0.6965, 0.4273], ["Si", 0.3223, 0.0302, 0.7145], ["Si", 0.0841, 0.2926, 0.7886], ["O", 0.6061, 0.3997, 0.7933], ["Si", 0.0811, 0.2522, 0.2932], ["O", 0.082, 0.2967, 0.8513], ["O", 0.3451, 0.7451, 0.5858], ["Si", 0.7447, 0.7926, 0.6786], ["O", 0.946, 0.3822, 0.6476], ["O", 0.7554, 0.5067, 0.2977], ["O", 0.2247, 0.5235, 0.4211], ["O", 0.5148, 0.9026, 0.7888], ["O", 0.0949, 0.7872, 0.6257], ["O", 0.5715, 0.877, 0.3507], ["Si", 0.3259, 0.7801, 0.5263], ["Si", 0.7858, 0.5839, 0.5621], ["Si", 0.1196, 0.5808, 0.7369], ["O", 0.1193, 0.4109, 0.5756], ["O", 0.7492, 0.0462, 0.5042], ["Si", 0.5151, 0.6673, 0.4859], ["Si", 0.4152, 0.7487, 0.7675], ["Er", 0.2964, 0.1307, 0.3674], ["O", 0.1105, 0.7777, 0.8728], ["O", 0.7723, 0.6631, 0.3769], ["O", 0.71, 0.173, 0.4224], ["Si", 0.6952, 0.5347, 0.8298], ["O", 0.9021, 0.5361, 0.566], ["O", 0.2607, 0.1169, 0.2182], ["Er", 0.6975, 0.0583, 0.298], ["Er", 0.106, 0.6026, 0.6062], ["O", 0.4186, 0.406, 0.6502], ["Er", 0.4046, 0.3025, 0.476], ["O", 0.9999, 0.65, 0.3517], ["O", 0.4207, 0.7494, 0.484], ["O", 0.6653, 0.6225, 0.682], ["O", 0.136, 0.3707, 0.3375], ["O", 0.247, 0.8472, 0.3957], ["O", 0.0458, 0.0039, 0.5957], ["O", 0.3966, 0.2653, 0.3], ["O", 0.2992, 0.9835, 0.2974], ["O", 0.9574, 0.9594, 0.4923], ["Si", 0.5504, 0.6909, 0.8526], ["O", 0.4503, 0.1626, 0.746], ["Er", 0.9428, 0.5437, 0.4818], ["O", 0.1233, 0.2692, 0.6565], ["O", 0.4875, 0.7282, 0.9025], ["Si", 0.6521, 0.261, 0.391], ["O", 0.6299, 0.2058, 0.3316], ["O", 0.2565, 0.0977, 0.6738], ["H", 0.5341, 0.5579, 0.2352], ["H", 0.7932, 0.244, 0.2177], ["H", 0.1741, 0.6747, 0.3069], ["H", 0.5176, 0.6914, 0.2326], ["H", 0.8263, 0.5397, 0.9004], ["H", 0.4214, 0.7598, 0.8958], ["H", 0.1535, 0.8437, 0.9006], ["H", 0.1395, 0.382, 0.87]]}, "definitions": "The barrier for holes is the channel's valence edge less the insulator's, and that for electrons is the insulator's conduction edge less the channel's. By our own rule, the glass's valence edge passes over one filled level for every 20 anions, which in oxides usually puts it 0.2 to 0.7 eV under the highest, and with nitrogen can put it further. Its conduction edge passes over up to as many empty levels that are spread over fewer than ten atoms.", "run_times": ["r²SCAN and HSE06 on the channel in our DFT code, 2 runs (3 to 12 atoms): 8 to 30 s each on 16 vCPUs (AMD EPYC, Intel Xeon).", "melt, quench and vibrations of the glass with PET-MAD, 6 runs (112 atoms): 2,034 to 2,403 s each on 4 vCPUs (AMD EPYC).", "r²SCAN relaxation of the glass in our DFT code, 6 runs (112 atoms): 150 to 847 s each on 16 vCPUs (AMD EPYC, Intel Xeon).", "levels of the glass in our DFT code, once with HSE06 and twice with dielectric-dependent PBE0, 6 runs (112 atoms): 226 to 433 s each on 16 vCPUs (AMD EPYC).", "melt and quench of the film with PET-MAD, 16 runs (138 atoms): 1,962 to 2,757 s each on 4 vCPUs (AMD EPYC).", "relaxation of the sheet on the film with PET-MAD and D3, 16 runs (174 atoms): 314 to 803 s each on 4 vCPUs (AMD EPYC, Intel Xeon).", "r²SCAN+rVV10 relaxation of the stack in our DFT code, 16 runs (174 atoms): 73 to 427 s each on 16 vCPUs (AMD EPYC, Intel Xeon)."]}